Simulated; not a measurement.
{"material": "amorphous SiO₂/largely crystalline HfO₂ with an oxide layer of 50% Ca and 50% Na", "family": "dipole layers between amorphous silica and largely crystalline hafnia", "design": {"dopant": "Na", "codopant": "Ca", "share": 50}, "added_cations_1e14_per_cm2": {"Ca": 3.63, "Na": 3.63}, "method": "Learned potentials made this structure. NEP89 quenched the two films, and PET-MAD relaxed them, and then, with every mass set to 25 u, melted the middle of the stack at 5000 K, held it at 3200 K for 4.5 ps, cooled it to 1400 K in 9 ps and then to 100 K, and relaxed it. r²SCAN at 500 eV (PAW, Γ point, dipole correction) then relaxed it for up to 12 steps, towards 0.12 eV/Å. Atoms tagged 0 stayed where the potentials put them, and those tagged 2 moved as one body. The undoped stacks' and crystalline oxides' values were calculated beforehand in the DFT code, with the same PAW files. A threshold shift is the vacuum step of a blank, which is the same stack with a layer of HfO₂, less this stack's.", "check_against_measurements": "This method missed its check: for six elements, differences between mean shifts were 0.32 V off, where 0.25 was allowed and predicting no change gives 0.44. That supports a large change's direction, and not its size. The other quantities are unchecked. No measured shift was compared for Ca. No measured shift was compared for Na.", "limits": "There is no silicon channel, gate metal or fixed charge, and the layer was put at the interface by hand. The potentials have no explicit long-range electrostatics. PET-MAD's energies favour large dipoles more than r²SCAN's do, so it probably exaggerates differences between layers. The slab's free faces can set its gap. The melt's height is fixed by an assumed volume for each oxide, which the added thickness mostly repeats.", "note": "This is one small glass. Its step scatters from glass to glass by 0.6 to 1.2 V, depending on the layer, so only the mean of many is a prediction. A state's shares are as the DFT code divides it among the atoms, and another division would give other shares.", "zero_of_the_shifts": "The blank only adds HfO₂ to HfO₂, which should shift nothing, yet its vacuum step lies 0.26 ± 0.05 V from that of the stack with no layer, for an unknown cause. So the zero of these shifts is unsure by about that much, and those from the blank were mostly more negative than the measured ones.", "threshold_shift_of_all_cells_V": {"mean": -1.185, "standard_error": 0.087, "cells": 128, "mean_from_the_stack_with_no_layer": -0.92}, "r2SCAN": {"vacuum_step_hafnia_less_silica_eV": 0.388, "slab_gap_eV": 3.357, "highest_filled_state_shares": {"O": 0.94, "Si": 0.0, "Hf": 0.04, "Ca": 0.02, "Na": 0.0}, "lowest_empty_state_shares": {"O": 0.65, "Si": 0.31, "Hf": 0.0, "Ca": 0.01, "Na": 0.03}, "threshold_shift_V": -1.364, "largest_force_left_eV_per_angstrom": 0.096, "dopants": {"Ca": {"effective_coordination_number": 4.91, "oxygen_bond_angstrom": 2.346, "share_of_its_oxygens_on_Si": 0.56, "share_of_its_oxygens_on_Hf": 0.56}, "Na": {"effective_coordination_number": 3.67, "oxygen_bond_angstrom": 2.322, "share_of_its_oxygens_on_Si": 0.5, "share_of_its_oxygens_on_Hf": 0.57}}, "Si_O_Si_bridges": 44, "oxygens_on_one_Si": 8, "O_O_bonds": 0}, "structure_from_the_learned_potentials": {"cell_angstrom": [10.5, 10.5, 29.0], "elements": "O O O O O O Si O Si Si Si O O O O O Si Si Si O O O O O O Si Si Si O O O Si O O O O Si O O O O Si O O O O Si Si O O Si Si O O Si O O O O O Si Si Si Si O O O Si O O O Si O O Hf O O Hf O Hf O O O Hf O Hf O O O O Hf O Hf Hf Hf Hf O O O O O O Hf O O O Hf O Hf O O O O Hf O O Hf Hf O O O Hf O O Hf O Hf O O O Hf Hf O O O Hf Hf O O O O Hf O O O O O Ca O Ca Na Ca O Ca O Na Na Na", "tags": "10111001101101000101001001100010000101111001000010001111001111100101010121112212222122111221211121121122211112112222121221122112211122122111222111111111111111", "positions_angstrom": [[7.575, 2.55, 10.115], [5.072, 6.774, 6.753], [4.151, 7.532, 9.646], [7.567, 4.322, 11.891], [3.856, 7.007, 13.283], [7.881, 7.636, 6.415], [1.552, 8.604, 6.758], [6.519, 7.022, 11.046], [3.223, 6.202, 9.797], [4.148, 9.952, 6.59], [8.705, 0.131, 12.027], [3.672, 5.4, 11.09], [2.979, 3.093, 6.66], [4.204, 2.189, 14.603], [3.766, 5.393, 8.482], [9.77, 1.144, 8.847], [4.413, 2.364, 6.891], [8.026, 5.084, 13.276], [8.202, 1.289, 9.251], [6.606, 1.348, 14.982], [1.189, 4.68, 8.242], [5.832, 3.13, 6.583], [2.494, 9.462, 12.017], [2.469, 7.542, 7.622], [9.342, 5.638, 5.694], [3.259, 5.686, 12.638], [3.999, 10.11, 11.72], [9.357, 4.074, 6.141], [6.7, 7.83, 8.607], [0.802, 9.751, 7.621], [0.324, 7.764, 11.88], [0.252, 5.694, 9.103], [4.373, 0.968, 6.043], [9.897, 6.681, 8.102], [2.63, 5.498, 6.159], [8.646, 1.77, 12.348], [3.447, 0.871, 9.044], [3.727, 0.769, 10.629], [0.763, 9.69, 10.057], [4.718, 0.1, 13.122], [2.066, 3.806, 15.255], [7.42, 2.819, 6.863], [1.883, 1.278, 8.861], [6.054, 2.222, 12.489], [0.444, 3.66, 6.053], [4.423, 2.023, 8.48], [1.805, 4.212, 6.785], [0.62, 0.262, 8.861], [9.6, 5.578, 13.041], [3.784, 10.035, 8.183], [9.432, 7.019, 6.562], [6.34, 7.835, 7.029], [7.836, 9.75, 13.028], [10.001, 5.458, 10.529], [5.689, 7.904, 10.046], [3.801, 4.37, 13.386], [8.34, 2.939, 5.455], [7.462, 1.465, 7.796], [5.226, 9.222, 11.031], [1.6, 6.467, 9.825], [5.445, 1.465, 13.833], [0.2, 6.144, 11.954], [3.617, 3.704, 14.868], [3.541, 6.37, 7.208], [8.438, 3.956, 7.539], [8.141, 0.087, 10.417], [2.795, 9.296, 5.885], [7.424, 2.696, 11.768], [5.598, 9.187, 6.465], [1.574, 5.554, 12.578], [0.24, 7.899, 6.018], [0.9, 9.278, 11.608], [7.738, 3.039, 21.527], [9.39, 1.638, 15.953], [2.346, 6.537, 19.361], [6.088, 8.437, 15.942], [7.738, 10.04, 21.527], [3.9, 1.285, 22.024], [6.284, 4.738, 19.597], [1.234, 6.534, 23.119], [7.782, 1.287, 23.484], [10.266, 6.536, 21.725], [10.265, 3.036, 21.727], [7.304, 2.994, 19.456], [2.529, 4.785, 23.495], [1.235, 3.034, 23.12], [3.726, 8.2, 19.904], [8.717, 2.981, 18.048], [0.762, 10.235, 18.187], [7.782, 4.786, 23.482], [6.489, 3.034, 23.114], [4.549, 4.584, 15.865], [9.152, 4.785, 22.012], [2.395, 3.136, 19.395], [4.885, 4.715, 17.943], [7.481, 10.129, 19.482], [0.088, 1.285, 23.54], [0.736, 2.777, 18.251], [0.864, 6.472, 17.76], [5.342, 1.284, 23.545], [3.689, 6.561, 17.706], [3.832, 9.722, 17.752], [1.235, 10.034, 23.12], [0.088, 4.786, 23.541], [2.488, 6.538, 21.538], [3.594, 3.186, 17.879], [10.122, 4.725, 18.276], [8.904, 6.492, 18.128], [7.868, 2.972, 16.107], [10.264, 10.034, 21.728], [8.06, 3.815, 14.28], [3.154, 1.246, 19.841], [5.013, 10.034, 21.732], [6.488, 6.533, 23.113], [2.529, 1.288, 23.496], [5.341, 8.283, 23.545], [5.075, 8.141, 17.625], [9.152, 1.285, 22.012], [9.393, 4.559, 16.282], [2.487, 3.039, 21.536], [7.739, 6.538, 21.527], [7.406, 6.493, 19.408], [6.3, 6.302, 17.61], [2.53, 8.287, 23.494], [3.901, 8.284, 22.022], [8.898, 8.398, 19.823], [10.188, 8.195, 18.138], [5.342, 4.784, 23.545], [7.781, 8.286, 23.481], [6.352, 3.256, 17.441], [2.556, 9.844, 19.312], [9.929, 1.221, 17.972], [0.087, 8.283, 23.542], [5.013, 3.034, 21.732], [8.844, 4.756, 19.899], [6.489, 10.033, 23.114], [9.152, 8.284, 22.011], [1.245, 8.226, 19.549], [6.313, 1.248, 19.433], [6.398, 8.408, 19.135], [5.013, 6.534, 21.73], [3.9, 4.784, 22.023], [2.487, 10.041, 21.538], [3.689, 4.847, 19.829], [10.31, 10.286, 12.289], [8.345, 10.376, 17.733], [1.168, 4.844, 19.638], [6.167, 8.161, 12.988], [7.209, 6.298, 13.894], [8.093, 6.702, 16.046], [4.794, 1.343, 17.475], [0.049, 3.452, 14.64], [9.519, 8.396, 16.284], [8.058, 10.001, 15.457], [8.991, 1.212, 19.882], [5.196, 6.388, 14.952], [2.111, 6.066, 15.95], [7.578, 5.402, 9.887]]}, "structure_after_r2SCAN": {"cell_angstrom": [10.5, 10.5, 29.0], "elements": "O O O O O O Si O Si Si Si O O O O O Si Si Si O O O O O O Si Si Si O O O Si O O O O Si O O O O Si O O O O Si Si O O Si Si O O Si O O O O O Si Si Si Si O O O Si O O O Si O O Hf O O Hf O Hf O O O Hf O Hf O O O O Hf O Hf Hf Hf Hf O O O O O O Hf O O O Hf O Hf O O O O Hf O O Hf Hf O O O Hf O O Hf O Hf O O O Hf Hf O O O Hf Hf O O O O Hf O O O O O Ca O Ca Na Ca O Ca O Na Na Na", "tags": "10111001101101000101001001100010000101111001000010001111001111100101010121112212222122111221211121121122211112112222121221122112211122122111222111111111111111", "positions_angstrom": [[7.549, 2.515, 10.099], [5.072, 6.774, 6.753], [4.144, 7.498, 9.641], [7.498, 4.235, 11.827], [3.862, 6.911, 13.179], [7.881, 7.636, 6.415], [1.552, 8.604, 6.758], [6.501, 6.953, 11.026], [3.197, 6.189, 9.789], [4.148, 9.952, 6.59], [8.648, 0.046, 11.988], [3.594, 5.302, 11.032], [2.979, 3.093, 6.66], [4.101, 2.015, 14.424], [3.766, 5.393, 8.482], [9.77, 1.144, 8.847], [4.413, 2.364, 6.891], [7.944, 4.954, 13.231], [8.202, 1.289, 9.251], [6.509, 1.142, 14.88], [1.189, 4.68, 8.242], [5.832, 3.13, 6.583], [2.444, 9.353, 11.959], [2.469, 7.542, 7.622], [9.342, 5.638, 5.694], [3.195, 5.604, 12.58], [3.951, 9.998, 11.665], [9.357, 4.074, 6.141], [6.7, 7.83, 8.607], [0.802, 9.751, 7.621], [0.216, 7.714, 11.838], [0.252, 5.694, 9.103], [4.373, 0.968, 6.043], [9.897, 6.681, 8.102], [2.63, 5.498, 6.159], [8.602, 1.687, 12.325], [3.447, 0.871, 9.044], [3.696, 0.708, 10.623], [0.73, 9.672, 10.039], [4.668, -0.077, 13.074], [1.886, 3.491, 15.02], [7.42, 2.819, 6.863], [1.883, 1.278, 8.861], [5.987, 2.07, 12.398], [0.444, 3.66, 6.053], [4.423, 2.023, 8.48], [1.805, 4.212, 6.785], [0.62, 0.262, 8.861], [9.504, 5.489, 13.0], [3.784, 10.035, 8.183], [9.432, 7.019, 6.562], [6.34, 7.835, 7.029], [7.766, 9.64, 12.943], [9.996, 5.406, 10.505], [5.689, 7.859, 10.04], [3.692, 4.259, 13.294], [8.34, 2.939, 5.455], [7.462, 1.465, 7.796], [5.216, 9.176, 10.977], [1.584, 6.493, 9.787], [5.374, 1.296, 13.733], [0.117, 6.091, 11.966], [3.452, 3.487, 14.716], [3.541, 6.37, 7.208], [8.438, 3.956, 7.539], [8.125, 0.047, 10.368], [2.795, 9.296, 5.885], [7.366, 2.61, 11.755], [5.598, 9.187, 6.465], [1.518, 5.561, 12.555], [0.24, 7.899, 6.018], [0.84, 9.209, 11.578], [7.519, 2.664, 21.371], [9.206, 1.283, 15.827], [2.133, 6.189, 19.216], [5.929, 8.147, 15.816], [7.518, 9.665, 21.372], [3.68, 0.91, 21.868], [6.072, 4.393, 19.47], [1.015, 6.159, 22.963], [7.562, 0.912, 23.328], [10.047, 6.161, 21.57], [10.046, 2.661, 21.572], [7.102, 2.659, 19.309], [2.31, 4.41, 23.34], [1.015, 2.659, 22.964], [3.517, 7.838, 19.74], [8.526, 2.612, 17.908], [0.604, 9.903, 18.041], [7.562, 4.412, 23.326], [6.27, 2.659, 22.958], [4.307, 4.355, 15.765], [8.932, 4.41, 21.856], [2.209, 2.77, 19.233], [4.671, 4.396, 17.832], [7.308, 9.762, 19.335], [-0.131, 0.91, 23.384], [0.561, 2.427, 18.078], [0.666, 6.119, 17.631], [5.123, 0.909, 23.389], [3.487, 6.234, 17.572], [3.631, 9.38, 17.595], [1.016, 9.659, 22.964], [-0.132, 4.411, 23.386], [2.269, 6.163, 21.382], [3.414, 2.835, 17.717], [9.941, 4.384, 18.154], [8.717, 6.156, 18.001], [7.702, 2.684, 15.99], [10.045, 9.659, 21.573], [7.894, 3.64, 14.18], [2.966, 0.887, 19.681], [4.793, 9.66, 21.576], [6.269, 6.158, 22.957], [2.31, 0.913, 23.341], [5.122, 7.908, 23.389], [4.873, 7.809, 17.491], [8.932, 0.91, 21.856], [9.269, 4.195, 16.16], [2.267, 2.664, 21.381], [7.52, 6.164, 21.371], [7.206, 6.145, 19.269], [6.105, 5.967, 17.467], [2.31, 7.912, 23.338], [3.682, 7.909, 21.867], [8.69, 8.025, 19.689], [9.988, 7.875, 18.002], [5.122, 4.409, 23.389], [7.562, 7.911, 23.326], [6.177, 2.984, 17.274], [2.362, 9.492, 19.162], [9.756, 0.872, 17.857], [-0.132, 7.908, 23.386], [4.793, 2.66, 21.576], [8.623, 4.383, 19.738], [6.269, 9.658, 22.958], [8.933, 7.91, 21.856], [1.03, 7.881, 19.4], [6.153, 0.884, 19.189], [6.2, 8.068, 18.989], [4.794, 6.159, 21.575], [3.68, 4.409, 21.868], [2.267, 9.666, 21.382], [3.479, 4.488, 19.669], [10.26, 10.227, 12.265], [8.285, 9.9, 17.618], [0.967, 4.475, 19.501], [6.043, 8.038, 13.028], [7.091, 6.148, 13.818], [7.914, 6.399, 15.96], [4.596, 0.989, 17.347], [-0.119, 2.97, 14.585], [9.409, 8.018, 16.1], [8.002, 9.7, 15.364], [8.807, 0.844, 19.73], [5.088, 6.099, 14.866], [1.908, 5.736, 15.835], [7.553, 5.34, 9.881]]}, "run_times": ["melt and quench of 2 cells with the learned potential PET-MAD, 64 runs (158 atoms): 2,185 to 5,118 s each on 4 vCPUs (AMD EPYC, Intel Xeon).", "r²SCAN relaxation, 128 runs (158 atoms): 114 to 1,376 s each on 16 vCPUs (AMD EPYC, Intel Xeon).", "HSE06 single point, 4 runs (158 atoms): 381 to 628 s each on 16 vCPUs (AMD EPYC)."]}